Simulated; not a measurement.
{"formula": "RbLa9Ir4O24", "space_group": "I4/m", "property": "Bader charges", "method": {"name": "r²SCAN, with Bader's analysis of the density", "program": "our DFT code", "known_error": "In our tests on over 100 crystals, our DFT code's and VASP's mean charges of an element differed by 0.01 e in the median, and by about 0.3 e at most, in perchlorates, where our DFT code's match a calculation with all the electrons."}, "notes": ["Sites are numbered by element in the order of the structure's list, and are given only where an element's atoms differ by 0.05 e or more.", "A Bader charge is not an oxidation state: in a salt it's usually smaller, and in an alloy it also counts how the atoms share the space.", "Our own script averages the atoms' charges, and gives any maximum of the density on a bond between two like atoms of a non-metal or metalloid to those atoms.", "The values leave out spin–orbit coupling.", "The remaining notes are on the crystal's structure and ground state.", "The ground state's band edges weren't searched for again with spin–orbit coupling, so its gap with that may be too wide. The ground state's two gaps alone don't show whether spin–orbit coupling has inverted the bands.", "The magnetic orders were compared without spin–orbit coupling, which is strong on Ir, and can change which is lowest.", "r²SCAN can choose the wrong magnetic order, or give one to a crystal that really has none."], "caution": "The crystal's structure or ground state is in some doubt; see the notes after the results.", "structure": {"cell": {"a": 7.729, "c": 17.964}, "sites": [["Rb", "2a", 0, 0, 0], ["La", "2b", 0, 0, 0.5], ["La", "16i", 0.1824, 0.3161, 0.3552], ["Ir", "4c", 0, 0.5, 0], ["Ir", "4e", 0, 0, 0.2603], ["O", "4e", 0, 0, 0.1512], ["O", "4e", 0, 0, 0.3728], ["O", "8h", 0.2074, 0.633, 0], ["O", "16i", 0.0602, 0.7554, 0.2656], ["O", "16i", 0.0987, 0.3675, 0.0879]], "relaxed_in": "r²SCAN", "starting_structure": "a measured one from the Crystallography Open Database"}, "values": {"mean_charges_e": {"Rb": 0.86, "La": 2.17, "Ir": 1.96, "O": -1.18}, "charges_of_unlike_sites_e": {"O1": -1.18, "O2": -1.26, "O3": -1.12, "O4": -1.15, "O5": -1.2}, "mean_basin_volumes_Å3": {"Rb": 23.1, "La": 17.9, "Ir": 11.3, "O": 12.8}}, "ground_state": {"method": "r²SCAN", "program": "our DFT code", "energy_above_hull_meV_per_atom": 0, "magnetic_order": "antiferromagnetic"}, "notes_on_the_results": {"notes": ["The remaining notes are on the crystal's structure and ground state.", "In its magnetic order, a distortion shifts atoms by up to 0.03 Å, which is averaged out in the structure that is given.", "Without a U, the gap in r²SCAN of a compound with moments on an open d shell can be several times too narrow.", "By the formula's charges, its Ir has four 5d electrons, and in an octahedron spin–orbit coupling usually leaves such an ion with no moment (J = 0). So the real crystal may well have no moments on Ir, and no order of them. In our tests K₂OsBr₆ and Ba₂YIrO₆ kept their moments even with the coupling, though both are really non-magnetic (Warzanowski et al., doi:10.1103/PhysRevB.108.125120, 2023; and Hammerath et al., arXiv:1707.06027, 2017)."]}, "run_times": {"this_property": ["Our DFT code, r²SCAN single point with Bader charges (76 atoms, 64 k-points, spin-polarised): 5.5 min on 16 vCPUs (AMD EPYC)."]}}